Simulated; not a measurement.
{"formula": "Rb2KZnF6", "space_group": "I4/m", "property": "band gap", "method": {"name": "HSE06, without phonons or spin–orbit coupling", "program": "dft", "known_error": "We have no test on such magnets, and in our tests on 44 magnetic insulators of 3d metals HSE06 missed the measured gap by 0.7 eV on average."}, "notes": ["The least direct gap is taken within one spin.", "HSE06's band edges were sought on its k-mesh, at points where the ground state's bands lie at or near their edges, and where its own levels pointed to a narrower gap. So a place that symmetry doesn't fix is usually taken from those bands, and is only rough.", "Coordinates of k are in the reciprocal axes of the conventional cell.", "The remaining notes are on the crystal's structure and ground state.", "Without a U, r²SCAN can turn an insulating oxide or halide with moments into a metal.", "r²SCAN can give a metal moments that are too large, or that the real one lacks, and can choose the wrong order."], "caution": "The crystal's structure or ground state is in some doubt; see the notes after the results.", "structure": {"cell": {"a": 6.184, "c": 8.943}, "sites": [["Rb", "4d", 0, 0.5, 0.25], ["K", "2a", 0, 0, 0], ["Zn", "2b", 0, 0, 0.5], ["F", "4e", 0, 0, 0.2793], ["F", "8h", 0.2502, 0.3163, 0]], "relaxed_in": "r²SCAN", "starting_structure": "a calculated one from the Alexandria database"}, "values": {"band_gap_eV": 0.89, "gap_type": "indirect", "valence_top_at": "zone-boundary point k = (0.5, 0, 0.5)", "conduction_bottom_at": "zone-boundary point k = (0.5, 0.5, 0)", "least_direct_gap_eV": 0.96, "least_direct_gap_at": "near k = (0.5, 0.5, 0.47)", "sizes_of_the_largest_moments_within_atomic_spheres_μB": {"Zn": 0.32, "F": 0.17}}, "ground_state": {"method": "r²SCAN", "program": "dft", "energy_above_hull_meV_per_atom": 0, "band_gap_eV": 0.0, "magnetic_order": "ferromagnetic", "kind_of_order_is_decided_in_this_method": false}, "notes_on_the_results": {"notes": ["Both edges belong to the minority spin.", "The structure was relaxed as a metal's, since r²SCAN leaves it no gap.", "The remaining notes are on the crystal's structure and ground state.", "The crystal's relaxation began in space group P-1 with 10 atoms in the primitive cell, and ended within 0.03 Å of the higher symmetry of space group I4/m.", "The magnetic order is undecided, since the lowest states are too close to rank with confidence."]}, "run_times": {"this_property": ["HSE06 single point with band energies, 3 runs (10 atoms, 108 k-points, spin-polarised): from 87 s (bands at 8 k-points) to 2.2 min (bands at 26 k-points) on 16 vCPUs (Intel Xeon), summing to 5.2 min."]}}